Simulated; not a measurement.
{"formula": "Rb2FeO4", "space_group": "Pnma", "property": "Bader charges", "method": {"name": "r²SCAN+U (U = 2.5 eV on Fe), with Bader's analysis of the density", "program": "our DFT code", "known_error": "In our tests on over 100 crystals, our DFT code's and VASP's mean charges of an element differed by 0.01 e in the median, and by about 0.3 e at most, in perchlorates, where our DFT code's match a calculation with all the electrons."}, "notes": ["A Bader charge is not an oxidation state: in a salt it's usually smaller, and in an alloy it also counts how the atoms share the space.", "Our own script averages the atoms' charges, and gives any maximum of the density on a bond between two like atoms of a non-metal or metalloid to those atoms.", "The remaining notes are on the crystal's structure and ground state.", "In our tests on oxides, the gap in r²SCAN with a U missed measured ones by 0.5 eV on average, and was about as often too wide as too narrow.", "r²SCAN+U can choose the wrong magnetic order, or give one to a crystal that really has none."], "caution": "The crystal's structure or ground state is in some doubt; see the notes after the results.", "structure": {"cell": {"a": 8.006, "b": 6.001, "c": 10.625}, "sites": [["Rb", "4c", 0.0171, 0.25, 0.1943], ["Rb", "4c", 0.3354, 0.25, 0.908], ["Fe", "4c", 0.2649, 0.25, 0.579], ["O", "4c", 0.2035, 0.25, 0.4313], ["O", "4c", 0.4689, 0.25, 0.5886], ["O", "8d", 0.1894, 0.0268, 0.6479]], "relaxed_in": "r²SCAN+U (U = 2.5 eV on Fe)", "starting_structure": "a calculated one from the Materials Project"}, "values": {"mean_charges_e": {"Rb": 0.89, "Fe": 1.86, "O": -0.91}, "mean_basin_volumes_Å3": {"Rb": 25.0, "Fe": 7.5, "O": 17.5}}, "ground_state": {"method": "r²SCAN+U", "program": "our DFT code", "energy_above_hull_meV_per_atom": 60, "magnetic_order": "antiferromagnetic", "kind_of_order_is_decided_in_this_method": false}, "notes_on_the_results": {"notes": ["The remaining notes are on the crystal's structure and ground state.", "The magnetic order is undecided, since the lowest states are too close to rank with confidence.", "The gap depends on the order: in r²SCAN+U and on the same k-points, another state, with a net moment of 2.0 μB per formula unit, has a gap that is 0.14 eV narrower."]}, "run_times": {"this_property": ["Our DFT code, r²SCAN+U single point with Bader charges (28 atoms, 96 k-points, spin-polarised): 93 s on 16 vCPUs (Intel Xeon)."]}}